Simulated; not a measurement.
{"formula": "Pr2NiO4", "space_group": "P4_2/ncm", "property": "band gap and magnetic moments under pressure", "method": {"name": "r²SCAN+U (U = 2.4 eV on Ni), from cells of slightly less and more volume with the shape and atoms relaxed, at 0 K", "program": "our DFT code", "known_error": "In our tests of r²SCAN on nine mostly stiff crystals without moments, the gap's dE/d ln V was on average 1.0 eV from the measured one and its dE/dP 7 meV per GPa, though a soft crystal's error per GPa can be many times that, and those tests say nothing of a magnet's slopes; none of those tests used our PAW files with 4f in the core."}, "notes": ["The remaining notes are on the crystal's structure and ground state.", "Pr is calculated as trivalent, with its 4f electrons held in the core, so their moment and levels are left out. Its PAW file is pslibrary's, regenerated with an added f projector that was set by agreement with VASP.", "Pr's filled 4f level can really lie above the anions' bands, and narrow the gap greatly.", "In our tests on oxides of divalent Mn or Ni, the gap in r²SCAN with a U was mostly too narrow, by up to 1.8 eV.", "r²SCAN+U can choose the wrong magnetic order, or give one to a crystal that really has none."], "caution": "Some of these results are doubtful; see the notes after them.", "values": {"gap_slope_with_pressure_meV_per_GPa": null, "gap_slope_with_log_volume_eV": null, "least_direct_gap_slope_with_log_volume_eV": null, "log_moment_slope_with_log_volume": 0.09, "hydrostatic_bulk_modulus_GPa": 139}, "structure": {"origin_choice": 2, "cell": {"a": 5.518, "c": 12.312}, "sites": [["Pr", "8i", 0.0125, 0.0125, 0.1361], ["Ni", "4c", 0, 0, 0.5], ["O", "4a", 0.75, 0.25, 0], ["O", "4e", 0.25, 0.25, 0.4781], ["O", "8i", 0.0426, 0.0426, 0.6776]], "relaxed_in": "r²SCAN+U (U = 2.4 eV on Ni)", "starting_structure": "a measured one from the Crystallography Open Database"}, "ground_state": {"method": "r²SCAN+U", "program": "our DFT code", "energy_above_hull_meV_per_atom": 10, "band_gap_eV": 2.43, "magnetic_order_without_4f_moments": "antiferromagnetic"}, "notes_on_the_results": {"notes": ["With 2% less and more volume (steps of 0.02 in ln V), and the shape and atoms relaxed, in the same magnetic order, the pressure changes by +2.88 and −2.68 GPa, which is a bulk modulus of 139 GPa. Each 1% of volume changes a by 0.42% and c by 0.16%.", "The r²SCAN+U gap changes by −183 meV when squeezed and by +148 meV when stretched. Those make no single slope. The squeezed side alone gives a dE/d ln V of 9.15 eV and the stretched side 7.39, and neither counts as a result.", "The least direct gap changes by −140 meV when squeezed and by +111 meV when stretched. Those make no single slope. The squeezed side alone gives a dE/d ln V of 6.99 eV and the stretched side 5.56, and neither counts as a result.", "The integral of the spin density's size, which is 0.28 μB per atom, changes by −0.19% when squeezed and by +0.18% when stretched, so d ln m/d ln V is 0.09."]}, "run_times": {"this_property": ["Our DFT code, r²SCAN+U relaxation in a fixed cell, 8 runs (28 atoms, 100 k-points, spin-polarised): from 57 s (1 step) to 2.1 min (4 steps) on 16 vCPUs (Intel Xeon), summing to 12 min.", "Our DFT code, r²SCAN+U single point with band energies, 3 runs (28 atoms, 100 k-points, spin-polarised): from 39 s (bands at 27 k-points) to 56 s (bands at 39 k-points) on 16 vCPUs (Intel Xeon), summing to 2.4 min.", "Together these used 4.0 vCPU-hours."]}}